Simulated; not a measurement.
{"formula": "Hg2InSe", "space_group": "C2/m", "property": "Bader charges", "method": {"name": "r²SCAN+rVV10, with Bader's analysis of the density", "program": "our DFT code", "known_error": "In our tests on over 100 crystals, our DFT code's and VASP's mean charges of an element differed by 0.01 e in the median, and by about 0.3 e at most, in perchlorates, where our DFT code's match a calculation with all the electrons."}, "notes": ["Sites are numbered by element in the order of the structure's list, and are given only where an element's atoms differ by 0.05 e or more.", "A Bader charge is not an oxidation state: in a salt it's usually smaller, and in an alloy it also counts how the atoms share the space.", "Our own script averages the atoms' charges, and gives any maximum of the density on a bond between two like atoms of a non-metal or metalloid to those atoms.", "Electrons between the atoms, as in an electride, count as an atom's unless the density has a maximum there.", "The values leave out spin–orbit coupling."], "caution": "The crystal's structure or ground state is in some doubt; see the notes after the results.", "structure": {"cell": {"a": 16.081, "b": 3.982, "c": 7.444, "beta": 107.2}, "sites": [["Hg", "2a", 0, 0, 0], ["Hg", "2c", 0, 0, 0.5], ["Hg", "4i", 0.3925, 0, 0.19], ["In", "4i", 0.1504, 0, 0.4045], ["Se", "4i", 0.2827, 0, 0.7455]], "relaxed_in": "r²SCAN+rVV10", "starting_structure": "a calculated one from the Alexandria database"}, "values": {"mean_charges_e": {"Hg": -0.03, "In": 0.87, "Se": -0.81}, "charges_of_unlike_sites_e": {"Hg1": -0.05, "Hg2": -0.14, "Hg3": 0.03}, "mean_basin_volumes_Å3": {"Hg": 30.2, "In": 21.3, "Se": 32.2}}, "ground_state": {"method": "r²SCAN+rVV10", "program": "our DFT code", "energy_above_hull_meV_per_atom": 67, "magnetic_order": "none"}, "notes_on_the_results": {"notes": ["The remaining notes are on the crystal's structure and ground state.", "The ground state's bands, in r²SCAN+rVV10, touch or overlap only slightly, and that functional can close a real gap."]}, "run_times": {"this_property": ["Our DFT code, r²SCAN+rVV10 single point with Bader charges (8 atoms, 450 k-points): 17 s on 16 vCPUs (Intel Xeon)."]}}